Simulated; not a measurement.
{"formula": "RaCrF6", "space_group": "C2/m", "property": "magnetic ground state among collinear orders", "method": {"name": "r²SCAN+U (U = 1 eV on Cr)", "program": "dft", "known_error": "On oxides and halides with a U in our tests, it told rightly whether a magnet has a net moment or is an antiferromagnet in 158 of 184, missed measured ordered moments by 0.3 μB on average, and gave an order to 10 of 11 that really have none."}, "notes": ["The moments are spins alone, and a site's is that within a sphere whose radius is about 0.4 of its atom's shortest bond.", "A label such as F1 counts that element's sites, in the structure's order.", "The values with spin–orbit coupling rest on a further run, with no atom moved and the spins started along c. All the others leave it out.", "Nearly all the compounds of Ra from which the hull is built are copies of like elements' compounds, so a missing competing phase is likelier than usual.", "In our tests on five chlorides and bromides, the gap in r²SCAN with a U was up to 1.5 eV too narrow. We have tested no fluoride, whose gap may be several eV too narrow.", "With a U, an order of the d orbitals can distort a crystal far more than it really does."], "caution": "Some of these results are doubtful; see the notes after them.", "structure": {"cell": {"a": 6.558, "b": 7.557, "c": 4.868, "beta": 102.45}, "sites": [["Ra", "2a", 0, 0, 0], ["Cr", "2d", 0, 0.5, 0.5], ["F", "4i", 0.2341, 0, 0.5771], ["F", "8j", 0.0913, 0.3325, 0.7642]], "relaxed_in": "r²SCAN+U (U = 1 eV on Cr)", "starting_structure": "a guess, made by putting other elements into another crystal's structure, with its cell estimated from like compounds, by learned potentials and a fit to DFT's volumes"}, "values": {"magnetic_order": "ferromagnetic", "kind_of_order_is_decided_in_this_method": false, "net_moment_μB_per_formula_unit": 2.0, "magnetisation_T": 0.2, "site_moments_μB": {"Cr": 1.62, "F1": 0.03}, "with_spin_orbit": {"sizes_of_spin_moments_μB": {"Cr": 1.62}, "net_spin_moment_μB_per_formula_unit": 2.0}, "without_it_on_the_same_k_points": {"sizes_of_spin_moments_μB": {"Cr": 1.62}, "net_spin_moment_μB_per_formula_unit": 2.0}, "list_of_orders": [{"order": "parallel spins", "energy_meV_per_magnetic_atom": 0}, {"order": "spins opposed in none of the Cr–Cr pairs at 4.87 Å and half at 5.00 Å", "energy_meV_per_magnetic_atom": 0.3}, {"order": "spins opposed in all of the Cr–Cr pairs at 4.87 Å and none at 5.00 Å", "energy_meV_per_magnetic_atom": 0.5}, {"order": "spins opposed in none of the Cr–Cr pairs at 4.87 Å and all at 5.00 Å", "energy_meV_per_magnetic_atom": 0.7}]}, "ground_state": {"method": "r²SCAN+U", "program": "dft", "energy_above_hull_meV_per_atom": 0}, "notes_on_the_results": {"notes": ["By their coarse meshes of k-points, the list's energies can be several meV off.", "The lowest orders that were compared lie within 1 meV per magnetic atom of each other, so in this method the crystal would order only below about 10 K, if at all, unless other pairs of spins couple more strongly.", "The crystal's relaxation began in space group R-3m with 8 atoms in the primitive cell, and didn't keep that symmetry.", "The magnetic order is undecided, since the lowest states are too close to rank with confidence. One of them has opposed spins and no net moment, and the values are for another.", "This is the lowest state found from seven collinear starts. The list's distances and energies, per Cr, are from rougher runs with fewer k-points, on the structure relaxed from parallel spins. With the full k-points, and relaxed only where that promised a gain, the best other state lies 0.4 meV per Cr higher. The gap depends on the order: in r²SCAN+U and on the same k-points, another state, with opposed spins and no net moment, has a gap that is 0.09 eV wider. In the rougher runs, an opposed order at +1.0 meV per Cr has a gap in r²SCAN+U that is 0.19 eV wider than parallel spins'. The list leaves out further states, from +0.8 up.", "The electrons with a U may settle in several states, and this is the lowest that a search found in this cell. The orbitals with a U have less symmetry than the starting structure, and the atoms were free to follow. A run that starts from free atoms' orbitals, with high parallel spins, ends instead in a metal. Before DFT's relaxation, which may have begun from a structure that a learned potential had relaxed, that lies 30 meV per atom above the lowest state that a search of the orbitals finds."]}}